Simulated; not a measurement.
{"formula": "Cs2MnFe(CN)6", "space_group": "Fm-3m", "property": "effective masses", "method": {"name": "r²SCAN without spin–orbit coupling or phonons, as the bare bands' conductivity masses, averaged over each edge's carriers at 300 K", "program": "The DFT code and BoltzTraP2 26.3.1", "known_error": "We have no test on magnets or on bands as narrow as its electrons' and holes', whose masses depend strongly on the functional, and whose real carriers often hop as small polarons."}, "notes": ["The distance to the next band is the least at one k-point, among the states within 0.1 eV of the edge.", "A density-of-states mass is that of one band with both spins which would hold as many carriers.", "The moments are held in their order, which a real crystal may have lost at 300 K. Another order, even of nearly the same energy, can halve or double a heavy mass.", "The remaining notes are on the crystal's structure and ground state.", "r²SCAN can choose the wrong magnetic order, or give one to a crystal that really has none."], "caution": "The crystal's structure or ground state is in some doubt; see the notes after the results.", "structure": {"cell": {"a": 10.488}, "sites": [["Cs", "8c", 0.25, 0.25, 0.25], ["Mn", "4a", 0, 0, 0], ["Fe", "4b", 0.5, 0.5, 0.5], ["C", "24e", 0.3211, 0, 0], ["N", "24e", 0.2096, 0, 0]], "relaxed_in": "r²SCAN", "starting_structure": "a calculated one from the Materials Project"}, "values": {"electron_mass_mₑ": 5.1, "electron_density_of_states_mass_mₑ": 8.2, "effective_density_of_conduction_states_at_300_K_per_cm3": 5.9e+20, "conduction_bottom_at": "Γ", "distance_to_the_next_conduction_band_of_its_spin_eV": 0.0, "distance_to_the_conduction_bottom_of_the_other_spin_eV": 0.87, "hole_mass_mₑ": 8.1, "hole_density_of_states_mass_mₑ": 15, "effective_density_of_valence_states_at_300_K_per_cm3": 1.5e+21, "valence_top_at": "L", "distance_to_the_next_valence_band_of_its_spin_eV": 0.0, "distance_to_the_valence_top_of_the_other_spin_eV": 0.84}, "ground_state": {"method": "r²SCAN", "program": "dft", "energy_above_hull_meV_per_atom": 0, "magnetic_order": "ferromagnetic"}, "notes_on_the_results": {"notes": ["Three bands of one spin meet at the conduction bottom.", "Two bands of one spin meet at the valence top.", "The remaining notes are on the crystal's structure and ground state.", "The spins lie 7.4 Å or more apart and hardly couple, so they would be paramagnetic at all but the lowest temperatures.", "Without a U, the gap in r²SCAN of a compound with moments on an open d shell can be several times too narrow."]}, "run_times": {"this_property": ["r²SCAN single point with band energies, 6 runs (16 atoms, 128 k-points, spin-polarised): from 7 s (bands at 16 k-points) to 46 s (bands at 320 k-points) on 16 vCPUs (AMD EPYC), summing to 2.4 min.", "r²SCAN single point with band energies (16 atoms, 128 k-points, bands at 2 k-points, spin-polarised): 14 s on 4 vCPUs (AMD EPYC).", "BoltzTraP2, band interpolation and Boltzmann transport (16 atoms, 5 bands, 313 irreducible k-points): 12 s on 4 vCPUs (AMD EPYC).", "Together these used 40 vCPU-minutes."]}}